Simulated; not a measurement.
{"material": "amorphous SiO₂/largely crystalline HfO₂ with an oxide layer of 50% Lu and 50% Yb", "family": "dipole layers between amorphous silica and largely crystalline hafnia", "design": {"dopant": "Lu", "codopant": "Yb", "share": 50}, "added_cations_1e14_per_cm2": {"Lu": 3.63, "Yb": 3.63}, "method": "Learned potentials made this structure. NEP89 quenched the two films, and PET-MAD relaxed them, and then, with every mass set to 25 u, melted the middle of the stack at 5000 K, held it at 3200 K for 4.5 ps, cooled it to 1400 K in 9 ps and then to 100 K, and relaxed it. r²SCAN in VASP at 420 eV (PAW, Γ point, dipole correction) then relaxed it for up to 12 steps, towards 0.12 eV/Å. Atoms tagged 0 stayed where the potentials put them, and those tagged 2 moved as one body. A threshold shift is the vacuum step of a blank, which is the same stack with a layer of HfO₂, less this stack's. The learned potential is poor for open 4f shells, so it melted Lu in place of Yb, and only the DFT relaxation tells the two apart. There Yb is trivalent, with its 4f electrons held in the core, so their levels are left out of the gap. Our DFT code has no PAW file of Eu, Gd or Yb with 4f in the core, so VASP calculated these cells. The undoped ones are our DFT code's.", "check_against_measurements": "This method missed its check: for six elements, differences between mean shifts were 0.32 V off, where 0.25 was allowed and predicting no change gives 0.44. That supports a large change's direction, and not its size. The other quantities are unchecked. No measured shift was compared for Lu. No measured shift was compared for Yb.", "limits": "There is no silicon channel, gate metal or fixed charge, and the layer was put at the interface by hand. The potentials have no explicit long-range electrostatics. PET-MAD's energies favour large dipoles more than r²SCAN's do, so it probably exaggerates differences between layers. The slab's free faces can set its gap. The melt's height is fixed by an assumed volume for each oxide, which the added thickness mostly repeats.", "note": "This is one small glass. Its step scatters from glass to glass by 0.6 to 1.2 V, depending on the layer, so only the mean of many is a prediction. A state's shares are of its weight inside VASP's PAW spheres, and another division would give other shares.", "zero_of_the_shifts": "The blank only adds HfO₂ to HfO₂, which should shift nothing, yet its vacuum step lies 0.26 ± 0.05 V from that of the stack with no layer, for an unknown cause. So the zero of these shifts is unsure by about that much, and those from the blank were mostly more negative than the measured ones.", "threshold_shift_of_all_cells_V": {"mean": -0.288, "standard_error": 0.083, "cells": 128, "mean_from_the_stack_with_no_layer": -0.023}, "r2SCAN": {"vacuum_step_hafnia_less_silica_eV": -1.618, "slab_gap_eV": 3.989, "highest_filled_state_shares": {"Si": 0.0, "O": 0.94, "Hf": 0.0, "Yb": 0.03, "Lu": 0.03}, "lowest_empty_state_shares": {"Si": 0.0, "O": 0.14, "Hf": 0.85, "Yb": 0.0, "Lu": 0.0}, "threshold_shift_V": 0.2, "largest_force_left_eV_per_angstrom": 0.26, "dopants": {"Lu": {"effective_coordination_number": 5.27, "oxygen_bond_angstrom": 2.192, "share_of_its_oxygens_on_Si": 0.43, "share_of_its_oxygens_on_Hf": 0.61}, "Yb": {"effective_coordination_number": 5.05, "oxygen_bond_angstrom": 2.183, "share_of_its_oxygens_on_Si": 0.5, "share_of_its_oxygens_on_Hf": 0.68}}, "Si_O_Si_bridges": 39, "oxygens_on_one_Si": 18, "O_O_bonds": 0}, "structure_from_the_learned_potentials": {"cell_angstrom": [10.5, 10.5, 29.0], "elements": "Si O O Si Si Si Si O O Si Si O Si O O O O O O Si O O Si O O O O Si O Si O Si O O O O O O Si O O O Si O Si O Si Si O Si O Si Si O O Si O O O O O O O Si O Si O O O O O O O O O Hf Hf Hf O O O Hf O Hf O Hf O Hf Hf Hf O O O Hf O O Hf Hf O O Hf Hf O O O Hf O O Hf O O Hf O O O O O Hf Hf O O Hf O O Hf O O Hf Hf O O O O O O O O O O O Hf O O O O O Yb Yb O Lu O O O O O Lu O O Lu Yb O O Yb Lu", "tags": "00011000001101010111011001100101111101110100111110001101111001001010101012121222221222212211211211212121112211121121212211221222211121121121112211111111111111111111", "positions_angstrom": [[0.76, 0.581, 6.074], [4.452, 4.374, 8.24], [8.65, 3.185, 6.963], [2.383, 4.299, 12.439], [8.946, 3.967, 10.594], [4.683, 7.5, 6.774], [5.706, 1.906, 6.167], [0.191, 9.733, 6.781], [2.17, 0.05, 5.422], [8.631, 1.666, 6.374], [6.098, 6.986, 10.748], [4.484, 7.058, 10.508], [9.533, 9.768, 7.923], [1.424, 10.143, 11.413], [4.379, 6.017, 6.161], [6.742, 0.312, 14.168], [1.183, 1.844, 6.999], [2.952, 1.5, 12.34], [9.595, 2.469, 11.136], [7.296, 0.844, 15.549], [5.341, 3.475, 5.902], [5.621, 9.945, 9.351], [1.015, 5.5, 14.522], [3.704, 10.429, 7.677], [3.813, 7.754, 8.129], [5.097, 10.478, 11.91], [9.342, 5.096, 11.659], [9.352, 4.511, 7.567], [2.787, 3.875, 6.263], [10.326, 2.489, 12.603], [4.206, 8.718, 5.783], [10.067, 0.079, 16.211], [10.35, 9.77, 9.325], [10.184, 6.461, 14.432], [4.599, 6.672, 17.602], [7.568, 0.324, 10.993], [7.197, 1.58, 5.624], [7.405, 3.564, 10.64], [3.161, 4.394, 9.356], [1.696, 5.688, 13.022], [8.646, 0.603, 7.617], [3.292, 4.261, 11.036], [1.56, 3.396, 7.211], [2.054, 3.38, 8.756], [3.18, 7.284, 9.51], [1.098, 3.396, 12.277], [0.667, 9.029, 10.532], [4.395, 1.492, 11.663], [1.992, 8.236, 9.958], [7.62, 7.162, 7.922], [9.89, 1.242, 5.381], [4.726, 0.668, 8.707], [6.268, 9.969, 10.834], [5.378, 2.604, 12.297], [8.622, 8.436, 7.919], [1.848, 0.368, 12.775], [7.037, 6.845, 9.429], [4.221, 1.522, 10.006], [4.974, 1.748, 19.893], [9.582, 4.357, 9.163], [0.354, 4.46, 6.932], [10.167, 8.137, 11.395], [4.675, 0.869, 5.447], [4.265, 4.461, 6.616], [2.485, 9.989, 13.935], [3.661, 10.243, 6.052], [2.496, 5.853, 9.252], [8.454, 5.859, 7.338], [9.006, 2.83, 13.525], [5.608, 1.663, 7.784], [6.967, 2.369, 16.08], [6.298, 7.531, 7.035], [10.172, 6.786, 17.351], [6.586, 1.654, 23.617], [10.291, 8.871, 19.768], [5.148, 1.652, 22.091], [3.41, 3.628, 15.92], [10.404, 5.148, 22.087], [6.26, 10.401, 21.804], [9.031, 5.147, 23.555], [3.734, 6.908, 21.612], [10.398, 1.652, 22.088], [7.674, 1.543, 19.234], [5.146, 8.654, 22.097], [3.732, 10.406, 21.609], [7.734, 10.401, 23.189], [8.993, 3.392, 21.604], [3.674, 6.692, 19.535], [7.736, 6.9, 23.189], [7.737, 3.397, 23.187], [9.948, 8.989, 16.024], [9.868, 0.158, 17.847], [3.775, 8.658, 23.569], [8.866, 3.331, 19.48], [7.124, 7.137, 17.108], [8.986, 6.902, 21.604], [0.713, 8.489, 17.941], [8.757, 10.252, 19.568], [1.334, 8.653, 23.616], [7.276, 9.124, 19.319], [2.484, 6.902, 23.194], [6.129, 1.808, 18.007], [6.269, 3.401, 21.796], [7.269, 3.971, 18.403], [5.087, 4.893, 15.553], [3.644, 3.474, 19.452], [1.02, 3.4, 21.796], [6.592, 5.148, 23.617], [0.959, 1.667, 18.266], [8.961, 0.973, 15.453], [2.173, 3.355, 17.616], [2.485, 3.4, 23.19], [0.553, 4.038, 15.036], [4.591, 6.989, 13.93], [1.013, 6.902, 21.803], [4.437, 8.663, 19.703], [1.011, 10.403, 21.803], [6.348, 5.231, 17.151], [2.481, 10.403, 23.193], [9.027, 8.652, 23.559], [4.84, 8.92, 15.721], [3.578, 0.108, 19.522], [3.776, 1.653, 23.565], [3.742, 3.399, 21.608], [3.719, 7.18, 15.775], [6.261, 6.903, 21.805], [1.34, 5.15, 23.616], [10.398, 8.653, 22.089], [5.152, 5.15, 22.092], [10.078, 4.888, 19.879], [6.526, 6.021, 11.951], [1.902, 7.184, 18.756], [8.983, 10.403, 21.602], [2.439, 5.012, 19.674], [4.79, 3.476, 17.681], [6.587, 8.651, 23.619], [2.411, 1.823, 19.684], [4.956, 5.136, 19.94], [1.334, 1.656, 23.618], [10.005, 3.168, 17.737], [8.77, 7.115, 15.872], [10.198, 1.692, 19.927], [3.78, 5.151, 23.561], [9.026, 1.647, 23.562], [7.75, 7.76, 14.206], [0.973, 0.892, 16.18], [5.892, 8.81, 17.825], [9.143, 3.33, 15.634], [1.983, 10.238, 18.327], [7.447, 2.068, 12.077], [3.406, 4.004, 13.68], [6.98, 0.034, 16.914], [2.256, 8.38, 16.391], [4.667, 0.285, 17.857], [2.231, 5.724, 15.652], [5.904, 8.792, 13.799], [0.458, 1.132, 13.224], [6.508, 8.456, 11.439], [0.841, 5.192, 18.258], [9.038, 6.891, 12.522], [8.0, 5.132, 15.873], [3.774, 1.848, 15.568], [5.266, 5.027, 13.375], [3.05, 10.393, 15.908]]}, "structure_after_r2SCAN": {"cell_angstrom": [10.5, 10.5, 29.0], "elements": "Si O O Si Si Si Si O O Si Si O Si O O O O O O Si O O Si O O O O Si O Si O Si O O O O O O Si O O O Si O Si O Si Si O Si O Si Si O O Si O O O O O O O Si O Si O O O O O O O O O Hf Hf Hf O O O Hf O Hf O Hf O Hf Hf Hf O O O Hf O O Hf Hf O O Hf Hf O O O Hf O O Hf O O Hf O O O O O Hf Hf O O Hf O O Hf O O Hf Hf O O O O O O O O O O O Hf O O O O O Yb Yb O Lu O O O O O Lu O O Lu Yb O O Yb Lu", "tags": "00011000001101010111011001100101111101110100111110001101111001001010101012121222221222212211211211212121112211121121212211221222211121121121112211111111111111111111", "positions_angstrom": [[0.76, 0.581, 6.074], [4.452, 4.374, 8.24], [8.65, 3.185, 6.963], [2.485, 4.287, 12.348], [9.004, 3.974, 10.608], [4.683, 7.5, 6.774], [5.706, 1.906, 6.167], [0.191, 9.733, 6.781], [2.17, 0.05, 5.422], [8.631, 1.666, 6.374], [6.165, 7.016, 10.721], [4.553, 7.035, 10.497], [9.533, 9.768, 7.923], [1.484, 10.217, 11.316], [4.379, 6.017, 6.161], [7.021, 0.302, 13.894], [1.183, 1.844, 6.999], [3.056, 1.531, 12.307], [9.663, 2.452, 11.057], [7.555, 0.824, 15.293], [5.341, 3.475, 5.902], [5.607, 9.916, 9.298], [1.152, 5.542, 14.371], [3.704, 10.429, 7.677], [3.813, 7.754, 8.129], [5.232, 10.527, 11.86], [9.496, 5.097, 11.638], [9.352, 4.511, 7.567], [2.787, 3.875, 6.263], [10.434, 2.485, 12.504], [4.206, 8.718, 5.783], [10.339, 0.072, 15.937], [10.381, 9.772, 9.299], [10.34, 6.52, 14.264], [4.816, 6.655, 17.312], [7.641, 0.371, 10.775], [7.197, 1.58, 5.624], [7.457, 3.611, 10.77], [3.181, 4.387, 9.334], [1.856, 5.711, 12.884], [8.646, 0.603, 7.617], [3.431, 4.231, 10.984], [1.56, 3.396, 7.211], [2.054, 3.38, 8.756], [3.219, 7.273, 9.522], [1.198, 3.398, 12.155], [0.735, 9.065, 10.487], [4.498, 1.524, 11.644], [2.058, 8.246, 9.977], [7.62, 7.162, 7.922], [9.89, 1.242, 5.381], [4.726, 0.668, 8.707], [6.342, 10.003, 10.727], [5.5, 2.621, 12.28], [8.622, 8.436, 7.919], [1.954, 0.382, 12.686], [7.078, 6.82, 9.412], [4.28, 1.549, 10.001], [5.25, 1.741, 19.586], [9.582, 4.357, 9.163], [0.354, 4.46, 6.932], [10.243, 8.178, 11.368], [4.675, 0.869, 5.447], [4.265, 4.461, 6.616], [2.623, 9.948, 13.781], [3.661, 10.243, 6.052], [2.511, 5.849, 9.29], [8.454, 5.859, 7.338], [9.107, 2.822, 13.418], [5.608, 1.663, 7.784], [7.169, 2.343, 15.796], [6.298, 7.531, 7.035], [10.397, 6.784, 17.123], [6.858, 1.643, 23.277], [10.551, 8.871, 19.48], [5.42, 1.642, 21.751], [3.669, 3.577, 15.695], [10.676, 5.138, 21.747], [6.533, 10.391, 21.464], [9.303, 5.136, 23.215], [4.007, 6.898, 21.272], [10.67, 1.642, 21.748], [7.958, 1.536, 18.92], [5.418, 8.643, 21.757], [4.005, 10.395, 21.268], [8.006, 10.39, 22.849], [9.265, 3.382, 21.264], [3.918, 6.674, 19.222], [8.008, 6.89, 22.849], [8.009, 3.387, 22.847], [10.164, 8.983, 15.77], [10.158, 0.152, 17.576], [4.047, 8.647, 23.229], [9.143, 3.319, 19.168], [7.364, 7.107, 16.967], [9.258, 6.892, 21.264], [0.962, 8.466, 17.661], [9.024, 10.251, 19.257], [1.606, 8.642, 23.276], [7.526, 9.151, 19.035], [2.756, 6.892, 22.853], [6.385, 1.784, 17.734], [6.542, 3.39, 21.456], [7.56, 3.943, 18.074], [5.307, 4.869, 15.31], [3.901, 3.459, 19.151], [1.292, 3.39, 21.456], [6.864, 5.138, 23.277], [1.228, 1.654, 17.981], [9.209, 0.987, 15.255], [2.426, 3.338, 17.343], [2.758, 3.39, 22.85], [0.653, 4.089, 14.849], [4.755, 6.969, 13.722], [1.285, 6.892, 21.463], [4.698, 8.649, 19.388], [1.283, 10.393, 21.462], [6.559, 5.227, 16.912], [2.754, 10.393, 22.853], [9.299, 8.642, 23.219], [5.032, 8.899, 15.504], [3.837, 0.093, 19.213], [4.049, 1.642, 23.225], [4.014, 3.388, 21.268], [3.893, 7.155, 15.526], [6.534, 6.893, 21.465], [1.612, 5.139, 23.276], [10.67, 8.643, 21.749], [5.425, 5.139, 21.752], [10.358, 4.864, 19.558], [6.715, 6.112, 11.924], [2.147, 7.173, 18.476], [9.255, 10.393, 21.262], [2.708, 5.0, 19.342], [5.06, 3.446, 17.414], [6.859, 8.641, 23.279], [2.69, 1.805, 19.374], [5.22, 5.129, 19.608], [1.606, 1.645, 23.278], [10.282, 3.15, 17.463], [8.966, 7.133, 15.708], [10.474, 1.684, 19.623], [4.052, 5.141, 23.221], [9.299, 1.637, 23.222], [7.894, 7.825, 14.11], [1.255, 0.873, 15.924], [6.122, 8.782, 17.566], [9.284, 3.363, 15.486], [2.252, 10.217, 18.046], [7.555, 1.975, 12.05], [3.509, 3.985, 13.585], [7.219, -0.004, 16.638], [2.459, 8.381, 16.138], [4.916, 0.282, 17.568], [2.368, 5.738, 15.512], [6.076, 8.769, 13.639], [0.576, 1.15, 13.165], [6.594, 8.502, 11.346], [1.115, 5.19, 17.94], [9.085, 6.905, 12.424], [8.159, 5.171, 15.609], [4.022, 1.8, 15.352], [5.42, 4.929, 13.146], [3.291, 10.356, 15.701]]}, "run_times": ["melt and quench of 2 cells with the learned potential PET-MAD, 64 runs (164 atoms): 2,031 to 5,452 s each on 4 vCPUs (AMD EPYC, Intel Xeon).", "r²SCAN relaxation in VASP, 128 runs (164 atoms): 2,058 to 8,592 s each on 16 vCPUs (AMD EPYC, Intel Xeon).", "HSE06 single point in VASP, 4 runs (164 atoms): 1,301 to 2,022 s each on 16 vCPUs (AMD EPYC, Intel Xeon)."]}